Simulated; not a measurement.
{"material": "amorphous Si₆₂H₃₀C₈ at 1.875 g/cm³", "family": "covalent amorphous films", "design": {"base": "Si", "second": "H", "second_percent": 30, "third": "C", "third_percent": 8, "fourth": null, "fourth_percent": 0, "packing": 85}, "nominal_atomic_percent": {"C": 8.0, "H": 30.0, "Si": 62.0}, "method": "One cell of this glass, which learned potentials quenched from the melt and DFT then relaxed. One cell's values scatter about the glass's. Springs hindered gas molecules from forming while it was hot, and where there is Si they also hinder any O from bonding to C or H. The density is an input. So fast a quench leaves far more dangling bonds than a real film has, and the composition may really crystallise or unmix. VASP then calculated the cells in r²SCAN+rVV10 at one k-point, without spin. A cell counts as relaxed if no force is over 0.15 eV/Å. A learned potential proposes how the ions follow a strain or a field, and directions in which it slides are pinned. That can leave one cell's modulus a fifth too high. The moduli are Voigt's averages, an upper bound. Neighbours are counted within 0.4 Å of the sum of their covalent radii but not across four-membered rings, and their means are over the atoms other than hydrogen. The mean bond length averages each kind of bond's median, and leaves out bonds to hydrogen. The formation energy is from the elements' crystals and molecules, whose runs had their own cutoff and k-meshes, with no correction. The electrons' responses are plain r²SCAN's. The spectrum is of independent electrons on a finer mesh, with the empty bands raised by HSE06's shift. The index is at 633 nm, from ε∞ in a finite field, with that spectrum's dispersion. A defect's absorption can pull a cell's index below √ε∞.", "check_against_measurements": {"summary": "Against measurements on deposited films, at their measured densities, this method's mean error, and its root-mean-square error in a change, were: Young's modulus 15% high and 31% (9 cases, and 4 with no value); index 31% high and 76% (10 cases, and 7 with no value); dielectric constant κ 4% low and 23% (13 cases, and 1 with no value). Over amorphous materials of all sorts, they were 1% high and 2% for 50 bond lengths, and 1% high and 13% for 53 coordination numbers. The index did no better than predicting no change. No formation energy or thermal conductivity was compared.", "properties": {"Young's modulus": {"bar": "missed, with an error in a change of 31%, against a bar of 22% and 143% for predicting no change", "least_change_taken_as_resolved": "37%"}, "dielectric constant κ": {"bar": "missed, with an error in a change of 23%, against a bar of 15% and 40% for predicting no change", "least_change_taken_as_resolved": "27%"}, "mean bond length": {"bar": "missed, with an error in a change of 2.7% among films, against a bar of 2% and 22% for predicting no change", "least_change_taken_as_resolved": "4%"}, "mean coordination number": {"bar": "missed, with an error in a change of 13% (15% among films), against a bar of 10% and 69% for predicting no change", "least_change_taken_as_resolved": "17%"}}, "failed": {"refractive index": "an error in a change of 76%, against a bar of 3.5% and 18% for predicting no change"}}, "caution": "Some of these results are doubtful; see the notes after them.", "atoms_in_the_cell": {"C": 10, "H": 38, "Si": 78}, "density_g_per_cm3": 1.875, "youngs_modulus_gpa": 61.699, "mean_coordination": 3.989, "mean_bond_length_angstrom": 2.331, "formation_energy_ev_per_atom": 0.15, "pressure_gpa": -0.657, "bulk_modulus_gpa": 38.532, "shear_modulus_gpa": 25.017, "hse06_gap_between_levels_at_gamma_ev": 0.175, "failures": ["It gave no response to a field. Its gap in r²SCAN is under 0.25 eV, which is too narrow for a finite field."], "structure_from_the_learned_potential": {"cubic_cell_side_angstrom": 12.766, "positions_angstrom": {"C": [[3.402, 12.397, 5.733], [6.457, 8.6, 9.928], [4.693, 12.601, 6.523], [8.706, 9.783, 9.202], [3.826, 6.352, 9.25], [4.533, 9.055, 6.745], [2.016, 2.608, 7.061], [12.696, 11.827, 7.062], [7.243, 9.905, 9.636], [0.778, 5.64, 9.145]], "H": [[0.826, 9.026, 8.409], [3.373, 11.391, 5.307], [9.283, 4.771, 9.34], [4.422, 5.531, 6.719], [4.734, 11.94, 7.392], [3.485, 6.56, 10.262], [12.078, 11.947, 7.953], [10.754, 3.765, 5.67], [11.223, 4.983, 7.623], [8.903, 8.863, 8.655], [11.324, 8.647, 7.719], [1.119, 5.073, 8.281], [2.36, 1.697, 7.555], [4.753, 7.989, 6.803], [3.48, 5.367, 8.953], [12.332, 2.086, 9.36], [2.538, 12.472, 6.397], [9.399, 9.795, 10.045], [6.7, 10.424, 8.839], [0.977, 2.462, 6.755], [8.977, 10.618, 8.552], [4.912, 6.363, 9.227], [1.919, 7.189, 6.493], [4.065, 9.259, 5.784], [2.044, 3.405, 7.802], [5.572, 12.393, 5.909], [3.866, 9.344, 7.559], [4.788, 0.858, 6.896], [3.439, 7.102, 8.564], [0.799, 11.221, 7.319], [1.368, 6.549, 9.21], [12.507, 5.928, 8.965], [5.463, 9.618, 6.81], [0.268, 0.053, 6.756], [5.988, 8.278, 8.988], [9.689, 2.079, 7.517], [10.121, 0.252, 9.816], [7.72, 9.081, 6.869]], "Si": [[5.055, 4.193, 6.524], [1.022, 0.682, 0.676], [9.961, 8.884, 2.341], [3.385, 6.123, 0.907], [8.628, 1.208, 6.911], [11.721, 1.349, 12.357], [7.932, 5.475, 8.614], [7.547, 4.691, 1.465], [2.257, 4.84, 4.242], [12.467, 10.065, 12.664], [6.212, 3.675, 10.916], [6.196, 8.177, 3.351], [3.097, 3.034, 5.568], [6.582, 8.571, 1.123], [6.049, 0.345, 10.526], [10.951, 8.857, 6.287], [7.618, 7.077, 10.354], [9.619, 7.565, 11.474], [5.752, 10.458, 0.05], [7.591, 0.884, 12.289], [2.014, 12.19, 11.584], [9.934, 12.694, 5.302], [12.109, 2.896, 10.599], [8.803, 9.01, 0.338], [4.405, 2.89, 12.127], [6.264, 3.735, 8.557], [1.522, 7.034, 5.06], [11.875, 6.982, 5.097], [10.214, 5.466, 12.383], [11.678, 11.065, 5.679], [2.602, 4.348, 12.225], [4.924, 0.912, 2.762], [4.017, 0.622, 11.659], [8.494, 6.053, 6.398], [4.495, 12.17, 0.969], [5.178, 7.131, 12.651], [4.217, 2.857, 1.714], [10.971, 6.881, 2.877], [8.676, 8.42, 5.944], [9.994, 3.885, 10.672], [6.321, 5.744, 3.225], [1.897, 9.548, 0.394], [7.89, 2.256, 1.396], [0.101, 6.209, 1.691], [0.247, 10.738, 3.741], [0.692, 9.306, 9.867], [7.959, 2.516, 5.041], [6.972, 4.657, 5.212], [2.015, 8.981, 3.631], [7.181, 1.566, 8.785], [12.431, 6.115, 12.205], [4.967, 8.916, 11.178], [9.053, 11.455, 12.408], [4.141, 4.95, 2.767], [2.837, 10.88, 2.075], [2.737, 9.831, 11.011], [11.936, 8.206, 11.302], [9.816, 5.062, 1.938], [7.098, 11.149, 11.08], [1.458, 12.591, 2.907], [3.161, 0.882, 4.328], [1.852, 7.669, 1.71], [8.227, 2.394, 10.689], [10.256, 2.302, 4.686], [0.624, 4.098, 2.637], [10.222, 1.696, 1.353], [1.915, 2.828, 1.119], [7.164, 1.098, 3.345], [10.722, 5.273, 6.255], [0.815, 4.71, 10.78], [12.761, 11.383, 10.672], [8.203, 9.35, 3.849], [10.737, 12.431, 11.05], [8.443, 11.846, 3.663], [11.501, 10.566, 1.975], [11.143, 3.272, 2.78], [9.847, 12.186, 1.811], [6.793, 5.607, 12.054]]}}, "structure_relaxed_by_dft": {"cubic_cell_side_angstrom": 12.766, "positions_angstrom": {"C": [[3.506, 12.409, 5.702], [6.432, 8.551, 9.891], [4.783, 12.694, 6.496], [8.72, 9.745, 9.219], [3.849, 6.242, 9.213], [4.535, 9.119, 6.878], [2.128, 2.607, 7.114], [12.708, 11.88, 7.028], [7.232, 9.858, 9.588], [0.781, 5.64, 9.154]], "H": [[0.789, 9.075, 8.412], [3.558, 11.414, 5.242], [9.298, 4.764, 9.378], [4.511, 5.575, 6.576], [4.877, 12.022, 7.357], [3.49, 6.514, 10.208], [12.105, 12.059, 7.925], [10.937, 3.989, 5.706], [11.224, 5.23, 7.707], [8.952, 8.842, 8.65], [11.325, 8.6, 7.75], [1.127, 5.066, 8.293], [2.469, 1.661, 7.548], [4.844, 8.072, 6.874], [3.517, 5.232, 8.977], [12.27, 2.033, 9.459], [2.638, 12.391, 6.371], [9.375, 9.75, 10.098], [6.717, 10.346, 8.747], [1.062, 2.511, 6.879], [9.02, 10.604, 8.604], [4.939, 6.266, 9.204], [1.937, 7.176, 6.528], [3.824, 9.271, 6.067], [2.241, 3.375, 7.884], [5.677, 12.566, 5.874], [4.065, 9.369, 7.834], [4.806, 0.954, 6.882], [3.46, 6.94, 8.471], [0.814, 11.285, 7.312], [1.383, 6.546, 9.24], [12.516, 5.951, 8.96], [5.408, 9.75, 6.711], [0.282, 0.084, 6.65], [5.981, 8.212, 8.946], [9.831, 2.036, 7.373], [10.078, 0.336, 9.903], [7.74, 9.086, 6.904]], "Si": [[5.104, 4.205, 6.43], [1.012, 0.693, 0.723], [9.916, 8.859, 2.356], [3.37, 6.123, 0.904], [8.679, 1.213, 6.861], [11.703, 1.331, 12.458], [7.919, 5.475, 8.585], [7.521, 4.659, 1.469], [2.282, 4.858, 4.26], [12.426, 10.072, 12.667], [6.185, 3.688, 10.861], [6.082, 8.198, 3.366], [3.128, 3.046, 5.561], [6.497, 8.605, 1.121], [6.055, 0.358, 10.482], [10.954, 8.852, 6.319], [7.599, 7.052, 10.36], [9.575, 7.554, 11.512], [5.674, 10.438, 12.715], [7.564, 0.84, 12.29], [1.991, 12.213, 11.577], [9.853, 12.519, 5.288], [12.07, 2.876, 10.68], [8.724, 9.021, 0.366], [4.37, 2.928, 12.077], [6.259, 3.741, 8.489], [1.551, 7.052, 5.086], [11.902, 7.031, 5.105], [10.2, 5.459, 12.437], [11.674, 11.032, 5.696], [2.554, 4.369, 12.215], [4.871, 0.898, 2.685], [3.989, 0.652, 11.603], [8.523, 6.05, 6.366], [4.438, 12.158, 0.886], [5.163, 7.114, 12.639], [4.22, 2.879, 1.675], [10.963, 6.876, 2.911], [8.679, 8.424, 5.957], [9.953, 3.888, 10.732], [6.317, 5.764, 3.189], [1.857, 9.529, 0.391], [7.843, 2.218, 1.414], [0.085, 6.225, 1.698], [0.221, 10.742, 3.736], [0.631, 9.354, 9.868], [7.976, 2.444, 4.956], [7.052, 4.626, 5.129], [2.002, 9.004, 3.644], [7.22, 1.601, 8.744], [12.399, 6.121, 12.215], [4.896, 8.856, 11.122], [8.944, 11.506, 12.411], [4.15, 4.95, 2.759], [2.785, 10.9, 2.064], [2.696, 9.808, 11.012], [11.894, 8.213, 11.296], [9.782, 5.053, 2.009], [7.07, 11.125, 11.001], [1.421, 12.622, 2.957], [3.173, 0.9, 4.31], [1.843, 7.679, 1.729], [8.176, 2.396, 10.714], [10.146, 1.874, 4.223], [0.663, 4.136, 2.653], [10.163, 1.677, 1.486], [1.911, 2.848, 1.125], [7.087, 1.016, 3.323], [10.781, 5.348, 6.295], [0.771, 4.706, 10.79], [12.706, 11.423, 10.71], [8.135, 9.285, 3.849], [10.683, 12.449, 11.112], [8.337, 11.734, 3.658], [11.467, 10.549, 1.983], [11.208, 3.347, 2.836], [9.794, 12.141, 1.859], [6.778, 5.58, 12.057]]}}, "notes_on_the_results": {"known_limit": "A later test found that the cells of amorphous Si₆₂H₃₀C₈ at 1.875 g/cm³ (a packing of 85) have partly unmixed. On average, Si is 95% of the atoms in a cell's richer half and 37% in the other, where a random mix would give about 69% and 55%. The means over the cells may therefore depend on their size, and needn't be a uniform film's. "}, "run_times": ["melt and quenches on learned NEPs in LAMMPS, and an anneal on PET-MAD-S 1.6, 6 runs (126 to 128 atoms): 5,557 to 6,686 s each on 4 vCPUs (AMD EPYC).", "r²SCAN+rVV10 relaxation in VASP, 6 runs (126 to 128 atoms): 854 to 1,135 s each on 16 vCPUs (AMD EPYC).", "r²SCAN response to a field in VASP, with no result, 2 runs: 98 to 106 s each on 16 vCPUs (AMD EPYC).", "r²SCAN+rVV10 elastic constants in VASP, 6 runs (126 to 128 atoms): 1,147 to 1,946 s each on 16 vCPUs (AMD EPYC).", "HSE06 levels in VASP, 4 runs (126 to 127 atoms): 118 to 148 s each on 16 vCPUs (AMD EPYC).", "r²SCAN optical spectrum in VASP, 4 runs (126 to 127 atoms): 479 to 748 s each on 16 vCPUs (AMD EPYC, Intel Xeon).", "r²SCAN response to a field in VASP, 2 runs (127 atoms): 1,504 to 1,892 s each on 16 vCPUs (AMD EPYC, Intel Xeon).", "r²SCAN+rVV10 force constants in VASP, 2 runs (127 atoms): 690 to 1,042 s each on 16 vCPUs (AMD EPYC, Intel Xeon)."]}